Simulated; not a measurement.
{"formula": "PrBi2O4I", "space_group": "P4/mmm", "property": "Raman spectrum", "method": {"name": "harmonic modes at Γ, from force constants, Born charges and Raman tensors by perturbation theory in r²SCAN, with Placzek's formula for a powder's areas at 532 nm and 300 K, off resonance", "program": "Our DFT code, with our own scripts for the modes, their symmetries and their areas", "known_error": "In our tests on 40 insulators, half of 110 measured Raman lines were met within 1.4%, and nine in ten within 7%; the line of largest area was the one that is measured strongest in 8 of 10 crystals (whose spectra we took from memory), and no efficiency was set against a measured one."}, "notes": ["Strongest means of largest area. Widths aren't calculated, and a narrow line may stand taller.", "Only a few kinds of bond are examined in naming a mode's motion, so it may also stretch others.", "The vibrations are calculated without spin–orbit coupling, which can shift them with such heavy atoms.", "Our tests of these vibrations against measurement had no crystal with a partly filled 4f shell in the core.", "The remaining notes are on the crystal's structure and ground state.", "Pr is calculated as trivalent, with its 4f electrons held in the core, so their moment and levels are left out. Its PAW file is pslibrary's, regenerated with an added f projector that was set by agreement with VASP.", "Pr's filled 4f level can really lie above the anions' bands, and narrow the gap greatly.", "The gap in r²SCAN is typically 20 to 30% too narrow, by our tests.", "With spin–orbit coupling a gap in r²SCAN is usually too narrow, so it needn't be nearer the real one than the gap without.", "The ground state's values with spin–orbit coupling are our DFT code's without it, plus the changes that VASP finds in r²SCAN, since our DFT code can't add it with our PAW files that hold 4f electrons in the core."], "caution": "Some of these results are doubtful; see the notes after them.", "structure": {"cell": {"a": 3.993, "c": 9.766}, "sites": [["Pr", "1a", 0, 0, 0], ["Bi", "2h", 0.5, 0.5, 0.2598], ["O", "4i", 0, 0.5, 0.1519], ["I", "1b", 0, 0, 0.5]], "relaxed_in": "r²SCAN", "starting_structure": "a measured one from the Crystallography Open Database"}, "values": {"lines_allowed_by_symmetry": 6, "strongest_line_cm-1": 56, "strongest_line_percent_of_area": 56, "strongest_line_efficiency_1e-9_per_cm_per_sr": 750, "total_efficiency_1e-9_per_cm_per_sr": 1300, "lines": [{"frequency_cm-1": 56, "symmetry": "Eg", "area_percent_of_strongest": 100, "kinetic_energy_and_motion": "Bi 98%"}, {"frequency_cm-1": 114, "symmetry": "A1g", "area_percent_of_strongest": 13, "kinetic_energy_and_motion": "Bi 96%"}, {"frequency_cm-1": 253, "symmetry": "Eg", "area_percent_of_strongest": 22, "kinetic_energy_and_motion": "O 98%; stretches Bi–O"}, {"frequency_cm-1": 396, "symmetry": "B1g", "area_percent_of_strongest": 27, "kinetic_energy_and_motion": "O 100%"}, {"frequency_cm-1": 434, "symmetry": "Eg", "area_percent_of_strongest": 8, "kinetic_energy_and_motion": "O 100%"}, {"frequency_cm-1": 510, "symmetry": "A1g", "area_percent_of_strongest": 8, "kinetic_energy_and_motion": "O 96%"}], "optical_modes_by_where_symmetry_allows_them": {"Raman": "2A1g + B1g + 3Eg", "infrared": "3A2u + 4Eu", "neither Raman nor infrared": "B2u"}, "mean_electronic_permittivity": 6.08}, "ground_state": {"method": "r²SCAN", "program": "our DFT code", "energy_above_hull_meV_per_atom": 0, "magnetic_order_without_4f_moments": "none"}, "notes_on_the_results": {"notes": ["With a least direct gap of only 2.02 eV in r²SCAN, the Raman strengths are rough, and in our test a gap of 1.2 eV gave ZnO the wrong strongest line. They grow fast as a gap narrows, so any error in the gap shows in them, and a laser of 2.33 eV that is near the real gap, or above it, gives other strengths, by resonance.", "A separate calculation of its harmonic spectrum, by frozen waves, found no imaginary mode at its own wavevectors.", "The remaining notes are on the crystal's structure and ground state.", "The ground state's band edges weren't searched for again with spin–orbit coupling, so its gap with that may be too wide."]}, "run_times": {"this_property": ["Our DFT code, r²SCAN DFPT Γ-point phonons, permittivity and Born charges with their ground state (8 atoms, 100 k-points, 400-point k-mesh for the field's response in a reduced basis, 864-point k-mesh for the sum of the electric susceptibility): 2.5 min on 16 vCPUs (AMD EPYC).", "Our DFT code, r²SCAN DFPT Raman tensors and χ⁽²⁾ with their ground state (8 atoms, 108 k-points, 600-point non-uniform k-mesh for the field's response in a reduced basis): 5.5 min on 16 vCPUs (Intel Xeon).", "Together these used 2.1 vCPU-hours."]}}